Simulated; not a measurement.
{"formula": "Zr3Pd2Zn4", "space_group": "Cccm", "property": "orbital make-up of the electronic states", "method": {"name": "r²SCAN, with Löwdin's projections of the states", "program": "our DFT code", "known_error": "In our tests on 61 crystals, our DFT code and VASP agreed within 0.05 eV on a centre and 1 point on a share nine times in ten, but another choice of orbitals often changes a share by 10 to 60% of itself, and typically moves a centre by 0.1 eV, or by 0.3 for an early metal's d and 0.7 for a metal's p."}, "notes": ["Our DFT code projects the states on free atoms' orbitals, made orthogonal by Löwdin's method, and our own script averages over energy, so counts and shares are approximate.", "A shell's centre is the mean energy of the middle 80% of its filled states, over all its element's atoms, and its marks are the means around their 10% and 90% points. Its count includes its share of the bonds, so a formally empty shell has one too.", "In our tests against measurement (in arXiv:1505.05245 and arXiv:2007.11150), r²SCAN put the d states of Zn and Cd 1.6 to 3.2 eV too high.", "Energies are from the Fermi level, and states are counted down to −12 eV, or −17 for Zr 4d and Zn 3d. A shell may have gaps between its marks, so its centre is a mean and needn't be a level. Weight in a distant band can pull a mark far out, and the centre too.", "Densities of states are of both spins, and are converged to about 5%, except beside narrow peaks and in dips. Those at the Fermi level are averaged over about 0.1 eV, so beside a steep edge they take in its tail.", "The rest of the states lies in shells that aren't named, such as most elements' outer s, or in no orbital, as between the atoms. Most metals' empty p shells aren't projected on, so their neighbours' counts and shares take in part of that weight."], "structure": {"cell": {"a": 7.8, "b": 13.576, "c": 5.659}, "sites": [["Zr", "4a", 0, 0, 0.25], ["Zr", "8h", 0, 0.3278, 0.25], ["Pd", "8l", 0.1638, 0.1608, 0], ["Zn", "8l", 0.1612, 0.5023, 0], ["Zn", "8l", 0.1721, 0.8345, 0]], "relaxed_in": "r²SCAN", "starting_structure": "a calculated one from the Alexandria database"}, "values": {"filled_shells": {"Zr 4d": {"electrons_per_atom": 3.4, "centre_eV": -2.08, "lower_mark_eV": -5.4, "upper_mark_eV": -0.4}, "Pd 4d": {"electrons_per_atom": 9.3, "centre_eV": -3.48, "lower_mark_eV": -4.7, "upper_mark_eV": -2.2}, "Zn 3d": {"electrons_per_atom": 9.9, "centre_eV": -7.52, "lower_mark_eV": -7.9, "upper_mark_eV": -7.1}}, "states_at_the_fermi_level_per_eV_per_atom": 0.49, "mean_states_per_eV_per_atom_in_ranges_from_the_fermi_level": {"−1.5 to 0 eV": 0.61, "−0.3 to 0 eV": 0.4, "0 to 0.3 eV": 0.5, "0 to 1.5 eV": 0.56}, "shares_at_the_fermi_level_percent": {"Zr 4d": 60, "Pd 4d": 8, "Zn 3d": 1, "the rest": 31}, "states_at_the_fermi_level_per_eV_per_atom_of_its_element": {"Zr 4d": 0.88, "Pd 4d": 0.17, "Zn 3d": 0.011}}, "ground_state": {"method": "r²SCAN", "program": "our DFT code", "energy_above_hull_meV_per_atom": 41, "magnetic_order": "none"}, "notes_on_the_results": {"notes": ["Within 1.5 eV of the Fermi level the density of states, per eV and atom and averaged over about 0.1 eV, is highest (0.75) at −0.90 eV. Within 1.5 eV of the Fermi level it is lowest (0.38) at −0.20 eV."]}, "run_times": {"this_property": ["Our DFT code, r²SCAN single point with density of states (18 atoms, 252 k-points, 1,200-point k-mesh for the density of states): 1.9 min on 16 vCPUs (Intel Xeon)."]}}